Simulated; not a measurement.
{"formula": "NaPrTe2", "space_group": "Fd-3m", "property": "point defect", "of": {"defect": "V on Pr's site"}, "method": {"name": "DD-RSH-CAM supercell at one k-point, with the atoms held where r²SCAN+rVV10 left them after a search in PBEsol, and corrected for its size", "program": "VASP 6.6.1, with our DFT code for the band gap and the permittivities, and pydefect 0.10.1 for the correction", "known_error": "Only four levels of V to Ni in semiconductors were checked, which were 0.5 eV from measured ones on average and up to 1.2."}, "notes": ["Charges from +2 to −2 were calculated, in a supercell of 64 atoms whose images lie 12.9 Å apart. There, at one mean-value k-point, away from Γ, VASP relaxed 28 defect structures with PBEsol, and then, with r²SCAN+rVV10, the best at each charge that the defect held. A relaxation stops, often at its first step in the second functional, once it is predicted to gain under 4 meV more in the first or 8 meV in the second, and that gain is counted. One that runs out of steps may have up to 50 meV left. The size correction (after Kumagai and Oba) uses a static permittivity of 15.7.", "The remaining notes are on the crystal's structure and ground state.", "Pr is calculated as trivalent, with its 4f electrons held in the core, so their moment and levels are left out. Its PAW file is pslibrary's, regenerated with an added f projector that was set by agreement with VASP.", "The gap in r²SCAN+rVV10 is typically 20 to 30% too narrow, by our tests.", "With spin–orbit coupling a gap in r²SCAN+rVV10 is usually too narrow, so it needn't be nearer the real one than the gap without.", "The ground state's values with spin–orbit coupling are our DFT code's without it, plus the changes that VASP finds in r²SCAN, since our DFT code can't add it with our PAW files that hold 4f electrons in the core."], "caution": "Some of these results are doubtful; see the notes after them.", "values": {"stable_charges": null, "transition_levels": null}, "structure": {"origin_choice": 2, "cell": {"a": 12.869}, "sites": [["Na", "16c", 0, 0, 0], ["Pr", "16d", 0.5, 0.5, 0.5], ["Te", "32e", 0.2516, 0.2516, 0.2516]], "relaxed_in": "r²SCAN+rVV10", "starting_structure": "a measured one from the Crystallography Open Database"}, "ground_state": {"method": "r²SCAN+rVV10", "program": "our DFT code", "energy_above_hull_meV_per_atom": 0, "magnetic_order_without_4f_moments": "none"}, "notes_on_the_results": {"notes": ["VASP then ran DD-RSH-CAM on five of the defect's structures and on the perfect cell, with the atoms held. Those are the states that were stable in r²SCAN or might become so, with any other spin that lay lowest in PBEsol but that neither of the two could hold, and the hybrid hasn't tested any other charge. The valence-band top is the perfect cell's highest level, moved by r²SCAN's step from its k-point to the true top, and the gap of 1.9 eV is DD-RSH-CAM's by our DFT code. These values leave out spin–orbit coupling, which narrows the ground state's gap by 0.29 eV. The 4f electrons of Pr are held in the core, so any band edge, level or trapping that they would bring is left out. DD-RSH-CAM's share of exact exchange falls from 100% at short range to 14% at long range, which is the inverse of the crystal's electronic permittivity, and is half way between at 0.4 Å.", "Its levels in DD-RSH-CAM aren't settled, since at a charge of +1 a carrier has a wide orbital, which in so small a cell gains up to 0.2 eV too much by exchange with itself.", "Counting from the valence-band top, the study from r²SCAN+rVV10's energies, in HSE06's gap of 1.6 eV, has (+1/0) at 0.10 eV; (0/−1) at 0.79 eV. That puts (+1/0) 1.53 eV and (0/−1) 0.83 eV below HSE06's conduction-band bottom.", "These further numbers aren't settled. By DD-RSH-CAM's own states, at +2, +1, 0, −1 and −2, (+1/0) lies 0.26 eV above the valence-band top, and (0/−1) lies 0.44 eV above the valence-band top. The energy of so spread a hole depends on the cell. At its one k-point, the perfect crystal's highest filled level lies 0.10 eV below the valence-band top, and the hole gains up to 0.20 eV by exchange with itself.", "The remaining notes are on the crystal's structure and ground state.", "The ground state's band edges weren't searched for again with spin–orbit coupling, so its gap with that may be too wide."]}, "run_times": {"this_property": ["Our DFT code, r²SCAN DFPT permittivity and Born charges with their ground state (16 atoms, 4×4×4 k-mesh, 6×6×6 k-mesh for the field's response in a reduced basis): 5.9 min on 16 vCPUs (AMD EPYC).", "Our DFT code, RPA@r²SCAN dielectric matrix at one q-point with its ground state (16 atoms, 1 k-point, 2,223 empty bands, 100 eV screening cutoff): 1.7 min on 16 vCPUs (Intel Xeon).", "Our DFT code, DD-RSH-CAM single point (16 atoms, 3×3×3 k-mesh): 62 s on 16 vCPUs (Intel Xeon).", "Our DFT code, r²SCAN single point, 2 runs (16 atoms): 5 s (16 k-points) and 10 s (4×4×4 k-mesh) on 4 vCPUs.", "Our DFT code, r²SCAN single point with band energies, 3 runs (16 atoms): from 9 s (16 k-points, bands at 2 k-points) to 35 s (16 k-points, bands at 22 k-points) on 4 vCPUs (Intel Xeon), summing to 59 s.", "Our DFT code, HSE06 single point (16 atoms, 3×3×3 k-mesh): 66 s on 16 vCPUs (Intel Xeon).", "Our DFT code, r²SCAN DFPT Γ-point phonons, permittivity and Born charges with their ground state (16 atoms, 4×4×4 k-mesh, 6×6×6 k-mesh for the field's response in a reduced basis): 2.1 min on one H100 GPU.", "pydefect, finite-size charge corrections, 31 runs: 2 to 3 s each on 4 vCPUs, summing to 69 s.", "Its runs, timed or not, include those on the perfect crystal, and the semilocal search for the defect's structures."]}}